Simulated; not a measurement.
{"formula": "PdRhO4", "space_group": "P2_1/c", "property": "electric field gradients and quadrupole couplings", "method": {"name": "r²SCAN", "program": "dft", "known_error": "In our tests on 74 crystals, none a known magnet or with a U, 83 quadrupole couplings lay typically 10% from the measured ones, but small ones can be far off, and in four salts with nearly degenerate d orbitals Fe's Mössbauer splittings were mostly 1.6 to 3 times too large."}, "notes": ["The gradients are for atoms at rest. Vzz is the tensor's principal value of largest size. A coupling is the size of eQVzz/h, for the isotope's tabulated quadrupole moment Q (Stone, IAEA, INDC(NDS)-0833, 2021). A site's number counts its element's sites in the structure's order.", "The gradients are those of the magnetic state, whose order, uneven filling of the orbitals or slight distortion can give a site a gradient or an asymmetry that the structure's symmetry forbids. Where it makes a site's atoms differ, the largest is given. An NQR line leaves out the hyperfine field of that order, which would split it.", "The remaining notes are on the crystal's structure and ground state.", "Without a U, r²SCAN can turn an insulating oxide or halide with moments into a metal.", "r²SCAN can give a metal moments that are too large, or that the real one lacks, and can choose the wrong order."], "caution": "Some of these results are doubtful; see the notes after them.", "structure": {"cell": {"a": 5.546, "b": 4.389, "c": 5.552, "beta": 112.6}, "sites": [["Pd", "2a", 0, 0, 0], ["Rh", "2d", 0.5, 0, 0.5], ["O", "4e", 0.1777, 0.2387, 0.3253], ["O", "4e", 0.3342, 0.7293, 0.6677]], "relaxed_in": "r²SCAN", "starting_structure": "a calculated one from the Alexandria database"}, "values": {"sites": {"Pd": {"Vzz_1e21_V_per_m2": null}, "Rh": {"Vzz_1e21_V_per_m2": -8.19, "asymmetry": 0.38}, "O1": {"Vzz_1e21_V_per_m2": -14.1, "asymmetry": 0.33, "Vzz_axis": "at 78° to its shortest bond (to Rh)", "isotope": "17O", "quadrupole_coupling_size_MHz": 8.75, "highest_NQR_line_MHz": 2.57}, "O2": {"Vzz_1e21_V_per_m2": -11.5, "asymmetry": 0.26, "Vzz_axis": "at 81° to its shortest bond (to Rh)", "isotope": "17O", "quadrupole_coupling_size_MHz": 7.12, "highest_NQR_line_MHz": 2.11}}}, "ground_state": {"method": "r²SCAN", "program": "dft", "energy_above_hull_meV_per_atom": 11, "magnetic_order": "ferromagnetic", "kind_of_order_is_decided_in_this_method": false}, "notes_on_the_results": {"notes": ["In 10²¹ V/m², Vzz comes out as −4.74 (asymmetry 0.91) at Pd. That isn't given as a value, since it's what is left of large parts that cancel, on which our codes have disagreed.", "By Löwdin's projections, O1's p orbital along the axis of Vzz holds 1.82 electrons, and the two across it 1.51 each on average; O2's p orbital along the axis of Vzz holds 1.77 electrons, and the two across it 1.53 each on average. These counts move charge from anions to cations, so they compare only between sites with like neighbours, and to about 0.03 electron. In our tests such counts followed large changes of a gradient, but not always those of about 10%.", "At Rh, a coarser mesh of k-points may change the gradient by up to a quarter, or by 0.04 × 10²¹ V/m² where it is small.", "Where the asymmetry is near 1, Vzz's sign and axis say little.", "The remaining notes are on the crystal's structure and ground state.", "The magnetic order is undecided, since the lowest states are too close to rank with confidence.", "The ground state leaves out spin–orbit coupling, which is strong on Rh, and can change or remove the moments, and with them the order and any gap."]}, "run_times": {"this_property": ["r²SCAN single point with electric field gradients, 2 runs (12 atoms, spin-polarised): 33 s (672 k-points) and 88 s (1,584 k-points) on 16 vCPUs (AMD EPYC).", "r²SCAN single point (12 atoms, 768 k-points, spin-polarised): 64 s on 16 vCPUs (AMD EPYC).", "Together these used 49 vCPU-minutes."]}}